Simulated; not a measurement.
{"formula": "U2SiO8·2H2O", "space_group": "Fddd", "property": "electric field gradients and quadrupole couplings", "method": {"name": "r²SCAN", "program": "dft", "known_error": "In our tests on 74 crystals, 83 quadrupole couplings of various elements lay typically 10% from the measured ones, and within 25% four times in five, though small ones can be far off."}, "notes": ["The gradients are for atoms at rest. Vzz is the tensor's principal value of largest size. A coupling is the size of eQVzz/h, for the isotope's tabulated quadrupole moment Q (Stone, IAEA, INDC(NDS)-0833, 2021). A site's number counts its element's sites in the structure's order. The gradients are calculated with harder PAW data than usual, which can change the gradients at elements other than U by about a tenth.", "Spin–orbit coupling is left out, which can move the gradients at and beside U. In our tests it moved some heavy elements' by next to nothing, and Bi's in Bi₂Se₃ by over half.", "Our tests had no ²H. Where water or a CH₃, NH₃ or NH₄ group turns, a measured coupling is an average, and can be far smaller.", "The remaining notes are on the crystal's structure and ground state.", "Where empty 5f levels set the gap, that in r²SCAN can be far narrower than a hybrid functional's, and we haven't tested it against measurement.", "With spin–orbit coupling a gap in r²SCAN is usually too narrow, so it needn't be nearer the real one than the gap without."], "caution": "Some of these results are doubtful; see the notes after them.", "structure": {"origin_choice": 2, "cell": {"a": 8.092, "b": 11.398, "c": 18.774}, "sites": [["U", "16g", 0.125, 0.125, 0.2938], ["H", "32h", 0.0365, 0.0935, 0.4505], ["Si", "8a", 0.125, 0.125, 0.125], ["O", "16g", 0.125, 0.125, 0.4212], ["O", "32h", 0.023, 0.0443, 0.0682], ["O", "32h", 0.0629, 0.2915, 0.5447]], "relaxed_in": "r²SCAN", "starting_structure": "a measured one from the Crystallography Open Database"}, "values": {"sites": {"U": {"Vzz_1e21_V_per_m2": 99.0, "asymmetry": 0.25, "Vzz_axis": "towards a neighbouring O"}, "H": {"Vzz_1e21_V_per_m2": 3.69, "asymmetry": 0.12, "isotope": "2H", "quadrupole_coupling_size_MHz": 0.255, "highest_NQR_line_MHz": 0.199}, "Si": {"Vzz_1e21_V_per_m2": 2.33, "asymmetry": 0.98}, "O1": {"Vzz_1e21_V_per_m2": -14.2, "asymmetry": 0.72, "isotope": "17O", "quadrupole_coupling_size_MHz": 8.79, "highest_NQR_line_MHz": 2.44}, "O2": {"Vzz_1e21_V_per_m2": 4.93, "asymmetry": 0.82, "isotope": "17O", "quadrupole_coupling_size_MHz": 3.05, "highest_NQR_line_MHz": 0.831}, "O3": {"Vzz_1e21_V_per_m2": 1.2, "asymmetry": 0.3, "isotope": "17O", "quadrupole_coupling_size_MHz": 0.743, "highest_NQR_line_MHz": 0.219}}}, "ground_state": {"method": "r²SCAN", "program": "dft", "energy_above_hull_meV_per_atom": 4, "magnetic_order": "none"}, "notes_on_the_results": {"notes": ["Where the asymmetry is near 1, Vzz's sign and axis say little."]}, "run_times": {"this_property": ["r²SCAN single point with electric field gradients (34 atoms, 96 k-points, 800 eV cutoff): 40 s on 16 vCPUs (AMD EPYC)."]}}